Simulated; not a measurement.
{"what": "The least recoil energy that knocks CuH off a surface, as in sputtering and in the ion step of plasma atomic layer etching", "surface": "bare Cu(111), then modified (added H: 4 in the cell, or 6.1 per nm²)", "kick": "It's given to the group CuH, led by its Cu, with ligands that it shared with its neighbours, along the outward normal.", "series": "Other records change the material, its ending, the modifier, its coverage, the kicked atoms or the angle.", "method": "Born–Oppenheimer molecular dynamics in plane-wave PAW DFT, with r²SCAN in VASP, a cutoff of 400 eV and no dipole correction. It has a shifted 2×2 mesh, Gaussian smearing of 0.2 eV, whose free energy it follows, and the PAW files Cu and H.", "search": "The kicked atoms are given one common velocity, and the rest start still, at 0 K. Velocity Verlet moves them on VASP's forces, with no thermostat and a time step that keeps each move under about 0.1 Å. As bonds stretch, the electrons are solved again from spin-polarised starts, and a lower state is taken. A trial near the threshold then goes back to about where that state became the lower. The energy that it still gains is added to the outward motion of the kicked atoms and their ligands. A trial ends once the leading atom has turned back, or has come clear, with whatever it carries, by 2.5 Å more than the covalent radii's sum and at least 4 Å, or by 0.8 Å less once it's over the whole slab and pulled by under 0.2 eV/Å. One that does neither in 1.6 ps or 700 steps, or that nears the slab's next image, counts as not leaving. One that is clear counts as leaving if it has energy to spare. That is its kinetic energy along the normal, less the binding that remains and the numerical drift of the total energy, of which a hot molecule, or one with atoms that weren't kicked, is charged only its rise's share. The binding comes from the slab and the fragment calculated apart, each neutral and as it stands. Kicks are tried until one that takes it off and one that doesn't lie within 6%. That assumes that a stronger kick never does less, which can fail where the atom runs into others or can take them with it. Where that seemed likely, a weaker kick was tried too.", "limits": "This is one site and one direction, and counts only the first flight. What leaves is taken to be neutral, and the electrons stay in their lowest state that was found. Their total spin is free to change, which a real flight may be too quick for, and would then cost more. There are no vibrations, which would spread the threshold, and no spin–orbit coupling, which would lower it for a heavy open-shell atom. It isn't the ion energy at which sputtering begins, since an ion passes on only part of its energy, and that has to be turned outwards.", "check_against_measurements": "Three thresholds in r²SCAN were checked against electron-beam damage. A threshold's largest part is the energy to free an atom, which was checked by 24 elements' cohesive energies, without zero-point or spin–orbit terms. In r²SCAN those are a mean of 0.36 eV (6%) off, and the differences between elements 0.51 eV (25%), of which 94% have the right sign. The three thresholds meet the marks that were set beforehand, but those differences miss theirs, of 20%, so a comparison between elemental solids is rough. Cu's own cohesive energy is 3.86 eV, 10.7% over the measured one (Kittel, 2005). Its bonds to other elements weren't checked.", "slab": "Cu₆₀H₄, over 66 Å². The slab was cut from the bulk crystal, with 5 atomic layers. The lowest 2 are held at the bulk's places. The modified layer is the lowest, in r²SCAN+rVV10 in our DFT code, of those that learned potentials proposed after 8,818 trial structures. A plasma leaves a layer that is less ordered, and often thicker. Its lattice is r²SCAN+rVV10's, from our DFT code. Its free atoms were relaxed in r²SCAN in VASP, to a largest force of 0.02 eV/Å.", "threshold_in_r²SCAN": {"eV": 5.22, "between_eV": [5.085, 5.365], "found": "as the middle of those two kicks, to within 2.7%", "the_Cu_leaves_just_above_it_as": "Cu"}, "the_kicked_atoms": {"about": "In r²SCAN, before the kick. Bonds are judged by distance, up to 1.25 times the covalent radii's sum, but none is counted between a compound's cations, and only one for an H on a non-metal. Bader's charges scatter by about 0.1 e between like atoms.", "kicked_mass_Da": 64.6, "depth_of_the_Cu_under_the_highest_atom_Å": 0.94, "bonds_to_the_rest_Å": {"Cu–Cu": [2.51, 2.51, 2.52, 2.52, 2.54, 2.54, 2.57, 2.6, 2.61], "Cu–H": [1.72], "H–Cu": [1.72, 1.72]}, "bonds_within_the_group_Å": {"Cu–H": [1.73]}, "in_the_way": "Going straight, a kicked Cu would pass 1.43 Å from H 60. They're 1.72 Å apart at rest, and their covalent radii sum to 1.63. So it probably has to squeeze past, and the threshold may not be a measure of its bonds alone.", "Bader_charges_e": {"the_kicked_Cu": 0.17, "the_whole_group": -0.1, "mean_of_the_atoms_that_hold_it": {"Cu": 0.05, "H": -0.27}}}, "frozen_removal_energy": {"about": "The energy to take the kicked atoms far away with every atom frozen, theirs and the slab's, as single points on the r²SCAN structure. The slab and the free atoms are each neutral, and each the lowest that a few starting spins led to. The other methods start from r²SCAN's electronic states, and only rVV10 has long-range dispersion. Nothing relaxes, so it's more than a desorption energy.", "eV": {"r²SCAN": 5.01, "r²SCAN+rVV10": 5.3, "PBEsol": 5.21, "RPBE": 3.58}, "the_methods": "agree that it costs energy", "spread_eV": 1.73, "spread_%_of_r²SCAN's": 34.5, "moments_in_r²SCAN_μB": {"free CuH": 0, "the slab that is left": 0.0}}, "trials_in_r²SCAN": [{"kick_eV": 4.322, "outcome": "the Cu turned back", "after_fs": 200, "steps_calculated": 92, "highest_rise_of_the_group's_centre_Å": 3.07, "drift_of_the_total_energy_%_of_the_kick": 2.5}, {"kick_eV": 4.82, "outcome": "the Cu turned back", "after_fs": 267, "steps_calculated": 157, "highest_rise_of_the_group's_centre_Å": 3.51, "drift_of_the_total_energy_%_of_the_kick": 3.4}, {"kick_eV": 5.085, "outcome": "the Cu turned back", "kicked_atoms_that_the_Cu_left_behind": ["H"], "after_fs": 316, "steps_calculated": 173, "highest_rise_of_the_group's_centre_Å": 3.81, "gained_by_changes_of_spin_state_eV": 0.03, "drift_of_the_total_energy_%_of_the_kick": 2.2}, {"kick_eV": 5.365, "outcome": "Cu leaves", "kicked_atoms_that_the_Cu_left_behind": ["H"], "after_fs": 190, "steps_calculated": 109, "highest_rise_of_the_group's_centre_Å": 4.11, "kinetic_energy_along_the_normal_eV": 0.3, "binding_that_remains_eV": 0.13, "spare_eV": 0.04, "gained_by_changes_of_spin_state_eV": 0.04, "drift_of_the_total_energy_%_of_the_kick": 2.4}, {"kick_eV": 5.66, "outcome": "Cu leaves", "kicked_atoms_that_the_Cu_left_behind": ["H"], "after_fs": 171, "steps_calculated": 97, "highest_rise_of_the_group's_centre_Å": 4.12, "kinetic_energy_along_the_normal_eV": 0.51, "binding_that_remains_eV": 0.12, "spare_eV": 0.29, "gained_by_changes_of_spin_state_eV": 0.04, "drift_of_the_total_energy_%_of_the_kick": 1.7}, {"kick_eV": 5.971, "outcome": "CuH leaves", "kicked_atoms_that_the_Cu_left_behind": ["H"], "after_fs": 156, "steps_calculated": 94, "highest_rise_of_the_group's_centre_Å": 4.14, "kinetic_energy_along_the_normal_eV": 0.65, "binding_that_remains_eV": 0.13, "spare_eV": 0.46, "drift_of_the_total_energy_%_of_the_kick": 2.2}, {"kick_eV": 7.308, "outcome": "CuH leaves", "after_fs": 110, "steps_calculated": 64, "highest_rise_of_the_group's_centre_Å": 3.9, "kinetic_energy_along_the_normal_eV": 2.07, "binding_that_remains_eV": 0.17, "spare_eV": 1.75, "drift_of_the_total_energy_%_of_the_kick": 2.0}], "the_slowest_flight_that_left": {"about": "In r²SCAN, after the kick of 5.365 eV. The rise, the kinetic energy and the pull are along the normal, for the centre of mass of the kicked atoms with any ligands that hung on them, less any that have broken away. Their moment is that within the PAW spheres, which hold only part of it.", "columns": ["fs", "rise_Å", "kinetic_energy_eV", "the_cell's_potential_energy_eV", "pull_back_eV_per_Å", "moment_μB"], "rows": [[13.99, 0.55, 4.92, 0.3, 0.7, 0.0], [27.11, 1.04, 4.6, 0.81, 0.59, 0.0], [40.22, 1.52, 3.96, 1.48, 1.86, 0.0], [55.62, 2.01, 2.91, 2.39, 2.14, 0.0], [75.42, 2.53, 1.88, 3.46, 1.95, 0.0], [99.62, 3.02, 0.96, 4.37, 1.58, 0.0], [134.82, 3.53, 0.51, 4.84, 0.62, 0.24], [178.82, 4.0, 0.32, 4.98, 0.26, 0.3]], "hardest_pull_eV_per_Å": 2.21, "at_a_rise_of_Å": 1.94, "as_Cu_comes_clear": {"angle_from_the_normal_deg": 7, "kinetic_energy_of_its_sideways_motion_eV": 0.01, "kinetic_energy_of_the_slab_eV": 0.17, "largest_move_of_an_atom_of_the_slab_Å": 0.36}}, "tests_of_the_method": {"The frozen removal energy in r²SCAN on a shifted 4×4 mesh": {"eV": 5.06, "difference_eV": 0.06, "difference_%": 1.2}, "The frozen removal energy in r²SCAN with harder or semicore PAW files at 600 eV": {"eV": 5.07, "difference_eV": 0.07, "difference_%": 1.4}}, "structure": {"about": "In Å, with atoms counted from 0.", "cell": [[8.721, 0.0, 0.0], [-4.36, 7.553, 0.0], [0.0, 0.0, 23.2]], "symbols": ["Cu", "Cu", "Cu", "Cu", "Cu", "Cu", "Cu", "Cu", "Cu", "Cu", "Cu", "Cu", "Cu", "Cu", "Cu", "Cu", "Cu", "Cu", "Cu", "Cu", "Cu", "Cu", "Cu", "Cu", "Cu", "Cu", "Cu", "Cu", "Cu", "Cu", "Cu", "Cu", "Cu", "Cu", "Cu", "Cu", "Cu", "Cu", "Cu", "Cu", "Cu", "Cu", "Cu", "Cu", "Cu", "Cu", "Cu", "Cu", "Cu", "Cu", "Cu", "Cu", "Cu", "Cu", "Cu", "Cu", "Cu", "Cu", "Cu", "Cu", "H", "H", "H", "H"], "positions": [[-1.454, 2.518, 2.0], [-1.454, 5.035, 2.0], [-3.634, 6.294, 2.0], [0.727, 1.259, 2.0], [0.727, 3.776, 2.0], [2.907, 0.0, 2.0], [2.907, 2.518, 2.0], [2.907, 5.035, 2.0], [0.727, 6.294, 2.0], [5.087, 1.259, 2.0], [5.087, 3.776, 2.0], [7.267, 0.0, 2.0], [-0.727, 1.259, 4.056], [-0.727, 3.776, 4.056], [-2.907, 5.035, 4.056], [1.454, 0.0, 4.056], [1.454, 2.518, 4.056], [-0.727, 6.294, 4.056], [3.634, 1.259, 4.056], [3.634, 3.776, 4.056], [1.454, 5.035, 4.056], [5.814, 0.0, 4.056], [5.814, 2.518, 4.056], [3.634, 6.294, 4.056], [0.0, -0.005, 6.109], [0.005, 2.517, 6.11], [-2.181, 3.775, 6.109], [-2.185, 6.291, 6.109], [2.178, 1.255, 6.112], [-0.004, 5.025, 6.11], [4.357, 0.004, 6.11], [4.364, 2.512, 6.108], [2.174, 3.777, 6.108], [2.179, 6.292, 6.109], [6.534, 1.251, 6.11], [4.36, 5.035, 6.104], [-3.636, 6.291, 8.218], [0.728, 1.242, 8.177], [-1.453, 2.512, 8.139], [-1.465, 5.035, 8.178], [2.891, -0.007, 8.176], [0.725, 3.774, 8.228], [0.722, 6.291, 8.139], [5.085, 1.256, 8.228], [2.908, 2.519, 8.134], [2.914, 5.04, 8.169], [7.273, -0.01, 8.179], [5.088, 3.785, 8.169], [-2.911, 5.035, 10.344], [1.447, -0.01, 10.348], [-0.739, 1.269, 10.166], [-0.734, 3.776, 10.252], [-0.712, 6.289, 10.165], [1.451, 2.507, 10.253], [1.455, 5.034, 10.248], [5.817, -0.006, 10.252], [3.625, 1.252, 10.253], [3.621, 3.756, 10.163], [3.635, 6.291, 10.344], [5.812, 2.519, 10.248], [0.708, -1.292, 11.288], [2.194, 1.283, 11.212], [2.14, 6.292, 11.206], [-2.163, 3.741, 11.206]], "held_atoms": [0, 1, 2, 3, 4, 5, 6, 7, 8, 9, 10, 11, 12, 13, 14, 15, 16, 17, 18, 19, 20, 21, 22, 23], "kicked_atoms": [48, 63], "direction_of_the_kick": [0, 0, 1], "moves_of_over_0.2_Å_by_the_end_of_the_trial_at_5.365_eV": {"Cu 48": [-0.05, 0.04, 4.17], "Cu 49": [0.03, 0.01, 0.22], "Cu 58": [-0.03, -0.02, 0.23], "H 60": [-0.08, 0.13, 0.17], "H 63": [0.14, -0.31, 0.14]}}, "run_times": ["r²SCAN relaxation in VASP (64 atoms): 1,137 s on 32 vCPUs (Intel Xeon).", "single point in VASP (r²SCAN), 10 runs (62 to 64 atoms): 282 to 1,078 s each on 32 vCPUs (AMD EPYC, Intel Xeon).", "single points of a free atom or molecule in VASP, in several spin states (r²SCAN), 5 runs (1 to 2 atoms): 74 to 150 s each on 16 vCPUs (AMD EPYC).", "a leg of a r²SCAN trajectory in VASP, 16 runs (64 atoms): 347 to 9,139 s each on 32 vCPUs (AMD EPYC, Intel Xeon).", "single points in VASP (r²SCAN, r²SCAN+rVV10, PBEsol, RPBE), 2 runs (62 to 64 atoms): 387 to 409 s each on 32 vCPUs (AMD EPYC).", "single points of a free atom or molecule in VASP, in several spin states (r²SCAN, r²SCAN+rVV10, PBEsol, RPBE) (2 atoms): 109 s on 16 vCPUs (AMD EPYC).", "r²SCAN single point in VASP, with Bader's charges by critic2 (64 atoms): 364 s on 32 vCPUs (AMD EPYC)."]}